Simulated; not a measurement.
{"formula": "Y6C2PS3", "space_group": "C2/m", "property": "Bader charges", "method": {"name": "r²SCAN, with Bader's analysis of the density", "program": "our DFT code", "known_error": "In our tests on over 100 crystals, our DFT code's and VASP's mean charges of an element differed by 0.01 e in the median, and by about 0.3 e at most, in perchlorates, where our DFT code's match a calculation with all the electrons."}, "notes": ["A Bader charge is not an oxidation state: in a salt it's usually smaller, and in an alloy it also counts how the atoms share the space.", "Our own script averages the atoms' charges, and gives any maximum of the density on a bond between two like atoms of a non-metal or metalloid to those atoms.", "Electrons between the atoms, as in an electride, count as an atom's unless the density has a maximum there."], "structure": {"cell": {"a": 6.604, "b": 11.436, "c": 6.751, "beta": 109.11}, "sites": [["Y", "4i", 0.2818, 0, 0.7807], ["Y", "8j", 0.2486, 0.3222, 0.7798], ["C", "4g", 0, 0.333, 0], ["P", "2a", 0, 0, 0], ["S", "2d", 0, 0.5, 0.5], ["S", "4h", 0, 0.1618, 0.5]], "relaxed_in": "r²SCAN", "starting_structure": "a calculated one from the Alexandria database"}, "values": {"mean_charges_e": {"Y": 1.85, "C": -2.31, "P": -1.95, "S": -1.51}, "mean_basin_volumes_Å3": {"Y": 14.6, "C": 21.6, "P": 28.3, "S": 27.3}}, "ground_state": {"method": "r²SCAN", "program": "our DFT code", "energy_above_hull_meV_per_atom": 9, "magnetic_order": "none"}, "run_times": {"this_property": ["Our DFT code, r²SCAN single point with Bader charges (12 atoms, 448 k-points): 15 s on 16 vCPUs (AMD EPYC)."]}}